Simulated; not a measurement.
{"formula": "BiSe2", "space_group": "C2/m", "property": "dielectric response", "method": {"name": "r²SCAN perturbation theory for the field, and r²SCAN+rVV10 finite displacements for the vibrations, at 0 K", "program": "dft", "known_error": "In our tests of r²SCAN on salts of Pb or Bi, without spin–orbit coupling, the static permittivity was typically 17% from the measured one and up to 68% (12 crystals), and the electronic permittivity was typically 26% too low where it was over 10 (6 crystals)."}, "notes": ["The indices and the reflectance, at normal incidence, hold well below the gap and above the vibrations, and the polarisability is by Clausius and Mossotti's relation. A single permittivity is a mean over directions, and the single index and the reflectance follow from the mean electronic permittivity. The principal indices are listed lowest first, and the birefringence is their spread.", "Tensors have x along a and y in the plane of a and b, and a Born tensor is that of the atom at its site's listed position, with a row for each direction of the field. An element's sites are numbered in the structure's order.", "The listed frequencies are harmonic, at Γ and transverse, with each degenerate set given once. Stability away from Γ wasn't calculated.", "The remaining notes are on the crystal's structure and ground state.", "The ground state's two gaps alone don't show whether spin–orbit coupling has inverted the bands.", "Without spin–orbit coupling, the gap in r²SCAN+rVV10 of a compound of Pb, Bi or Po can be far wider than the real one, as it is in PbTe and Bi₂Te₃.", "With spin–orbit coupling a gap in r²SCAN+rVV10 is usually too narrow, unless the bands are inverted, so it needn't be nearer the real one than the gap without."], "caution": "Some of these results are doubtful; see the notes after them.", "structure": {"cell": {"a": 16.75, "b": 4.163, "c": 12.068, "beta": 127.48}, "sites": [["Bi", "4i", 0.1102, 0, 0.3941], ["Bi", "4i", 0.1988, 0, 0.0945], ["Se", "4i", 0.1551, 0, 0.8367], ["Se", "4i", 0.2895, 0, 0.6558], ["Se", "4i", 0.4152, 0, 0.4567], ["Se", "4i", 0.4635, 0, 0.0591]], "relaxed_in": "r²SCAN+rVV10", "starting_structure": "a calculated one from the Materials Project"}, "values": {"static_permittivity": 52.1, "electronic_permittivity": 15.0, "ionic_permittivity": 37.1, "refractive_index": 3.87, "principal_refractive_indices": [3.269, 4.117, 4.164], "birefringence": 0.895, "reflectance_below_the_gap": 0.347, "electronic_polarisability_Å3_per_formula_unit": 16.4, "static_permittivity_tensor": [[34.3, 0, 1.6], [0, 105, 0], [1.6, 0, 17.3]], "electronic_permittivity_tensor": [[16.9, 0, 0.2], [0, 17.3, 0], [0.2, 0, 10.7]], "born_charges_e": [{"site": "Bi1", "mean": 5.14, "tensor": [[5.23, 0, 0.14], [0, 6.92, 0], [0.21, 0, 3.26]]}, {"site": "Bi2", "mean": 5.13, "tensor": [[4.78, 0, -0.06], [0, 6.91, 0], [-0.1, 0, 3.71]]}, {"site": "Se1", "mean": -3.1, "tensor": [[-3.51, 0, 0.18], [0, -3.69, 0], [-0.34, 0, -2.08]]}, {"site": "Se2", "mean": -3.32, "tensor": [[-3.27, 0, -0.02], [0, -4.46, 0], [0.65, 0, -2.23]]}, {"site": "Se3", "mean": -1.77, "tensor": [[-1.53, 0, 1.39], [0, -2.73, 0], [0.32, 0, -1.05]]}, {"site": "Se4", "mean": -2.08, "tensor": [[-1.7, 0, -1.64], [0, -2.95, 0], [-0.74, 0, -1.6]]}], "infrared_active_frequencies_cm-1": [22, 31, 51, 57, 75, 77, 83, 115, 116, 120, 132, 138, 145, 177, 192], "permittivity_that_each_adds": [0.21, 0.83, 1.58, 24.9, 0.23, 3.75, 0.27, 2.56, 0.15, 0.06, 1.19, 0.37, 0.55, 0.36, 0.03], "other_optical_frequencies_cm-1": [32, 36, 46, 56, 74, 80, 100, 101, 133, 137, 138, 141, 156, 158, 181, 188, 258, 265], "highest_polar_longitudinal_frequency_cm-1": 193}, "ground_state": {"method": "r²SCAN+rVV10", "program": "dft", "energy_above_hull_meV_per_atom": 15, "magnetic_order": "none"}, "notes_on_the_results": {"notes": ["Light that passes straight through the layers has indices of 4.116 and 4.164, which differ by 0.048.", "Of the 37.1 that the ions add to the mean permittivity, 24.9 comes from the vibration at 57 cm⁻¹ (kinetic energy 59% Se and 41% Bi) and 3.75 from that at 77 cm⁻¹ (70% Se and 30% Bi). The lowest vibration that adds 0.1 or more is at 22 cm⁻¹ (70% Bi and 30% Se), and adds 0.21. The polar vibrations' mean frequency, weighted by what each adds and taken over inverse squares, is 59 cm⁻¹.", "The lowest optical vibration's kinetic energy is 70% Bi and 30% Se, and the highest one's 100% Se.", "Spin–orbit coupling may invert the bands, and these values, which leave it out, could then be far off.", "With so narrow a gap the electronic permittivity can be far off.", "The structure's symmetry forbids piezoelectricity."]}, "run_times": {"this_property": ["r²SCAN+rVV10 finite-difference Γ-point phonons with their ground state (12 atoms, 81 k-points): 11 min on 16 vCPUs (Intel Xeon).", "r²SCAN DFPT permittivity and Born charges with their ground state (12 atoms, 81 k-points, 576-point k-mesh for the field's response in a reduced basis): 15 min on 16 vCPUs (Intel Xeon).", "Together these used 6.8 vCPU-hours."]}}